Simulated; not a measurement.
{"formula": "TlSr2YBr8", "space_group": "P2/m", "property": "orbital make-up of the electronic states", "method": {"name": "r²SCAN+rVV10, with Löwdin's projections of the states", "program": "our DFT code", "known_error": "In our tests on 61 crystals, our DFT code and VASP agreed within 0.05 eV on a centre and 1 point on a share nine times in ten, but another choice of orbitals often changes a share by 10 to 60% of itself, and typically moves a centre by 0.1 eV, or by 0.3 for an early metal's d and 0.7 for a metal's p."}, "notes": ["Our DFT code projects the states on free atoms' orbitals, made orthogonal by Löwdin's method, and our own script averages over energy, so counts and shares are approximate.", "A shell's centre is the mean energy of the middle 80% of its filled states, over all its element's atoms, and its marks are the means around their 10% and 90% points. Its count includes its share of the bonds, so a formally empty shell has one too.", "Energies are from the valence-band top, and states are counted down to −17 eV. A shell may have gaps between its marks, so its centre is a mean and needn't be a level. Weight in a distant band can pull a mark far out, and the centre too.", "The shares of the highest filled and the lowest empty state are means over any states that are degenerate with them. Those within 0.3 eV can differ, since a flatter band nearby can outweigh that state.", "The rest of the states lies in shells that aren't named, such as most elements' outer s, or in no orbital, as between the atoms. Most metals' empty p shells aren't projected on, so their neighbours' counts and shares take in part of that weight.", "The empty d shell of Sr is projected on for the shares, and not for the counts.", "The d shells of Sr and Y are wide enough to take in part of the neighbours' states, so their weight in the filled states can be too high.", "These states are calculated without spin–orbit coupling, which would split Br 4p and Tl 6p.", "The remaining notes are on the crystal's structure and ground state.", "The gap of a halide in r²SCAN+rVV10 is typically 25 to 35% too narrow, by our tests."], "values": {"filled_shells": {"Tl 6s": {"electrons_per_atom": 2.0, "centre_eV": -3.28, "lower_mark_eV": -4.6, "upper_mark_eV": -0.3}, "Tl 6p": {"electrons_per_atom": 0.8, "centre_eV": null, "lower_mark_eV": null, "upper_mark_eV": -1.6}, "Y 4d": {"electrons_per_atom": 1.6, "centre_eV": null, "lower_mark_eV": null, "upper_mark_eV": -1.8}, "Br 4p": {"electrons_per_atom": 5.6, "centre_eV": -2.04, "lower_mark_eV": -3.1, "upper_mark_eV": -1.1}}, "shares_within_0.3_eV_of_the_valence_band_top_percent": {"Br 4p": 67, "Tl 6s": 27, "Sr 4d": 2, "Y 4d": 1, "the rest": 2}, "shares_within_0.3_eV_of_the_conduction_band_bottom_percent": {"Y 4d": 81, "Br 4p": 8, "Sr 4d": 5, "Tl 6p": 1, "the rest": 5}, "shares_of_the_highest_filled_state_percent": {"Br 4p": 71, "Tl 6s": 27, "Sr 4d": 1, "the rest": 1}, "shares_of_the_lowest_empty_state_percent": {"Y 4d": 77, "Sr 4d": 10, "Br 4p": 6, "the rest": 6}}, "structure": {"cell": {"a": 6.729, "b": 9.267, "c": 7.033, "beta": 89.89}, "sites": [["Tl", "1a", 0, 0, 0], ["Sr", "2l", 0.5, 0.2494, 0.5], ["Y", "1b", 0, 0.5, 0], ["Br", "2m", 0.252, 0, 0.6231], ["Br", "2n", 0.2391, 0.5, 0.6641], ["Br", "4o", 0.2446, 0.2858, 0.1456]], "relaxed_in": "r²SCAN+rVV10", "starting_structure": "a calculated one from the Alexandria database"}, "ground_state": {"method": "r²SCAN+rVV10", "program": "our DFT code", "energy_above_hull_meV_per_atom": 71, "magnetic_order": "none"}, "notes_on_the_results": {"notes": ["Part of Tl 6p lies far down, among the s bands, which pull its lower mark down to −14.1 eV, and can pull its centre too, which comes out at −4.52 eV, so neither is given as a value.", "Part of Y 4d lies far down, among the s bands, which pull its lower mark down to −13.8 eV, and can pull its centre too, which comes out at −3.77 eV, so neither is given as a value."]}, "run_times": {"this_property": ["Our DFT code, r²SCAN+rVV10 single point with density of states, 2 runs (12 atoms, 48 k-points, 432-point k-mesh for the density of states): 47 to 50 s each on 16 vCPUs (Intel Xeon).", "Of these, the runs added for the analysis of the shells (methods run: r²SCAN+rVV10) used 13 vCPU-minutes.", "Of these, the runs added for the analysis of the band edges (methods run: r²SCAN+rVV10) used 13 vCPU-minutes.", "A calculation may also rest on runs that weren't added for it."]}}